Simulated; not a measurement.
{"formula": "CaIrIn4", "space_group": "Cmcm", "property": "plasma frequency and Fermi velocity", "method": {"name": "r²SCAN", "program": "The DFT code and BoltzTraP2 26.3.1", "known_error": "In our tests on 28 metals, its plasma frequencies missed the measured ones by 13% in the median and were mostly too high, most of all in the magnets Fe and FeSn, at 1.7 and 2.6 times the measured."}, "notes": ["BoltzTraP2 interpolated the bands from 914 irreducible k-points. The sums over the Fermi surface are at 300 K, without spin–orbit coupling. The plasma frequency is Drude's, unscreened. All electrons are taken to have one mean free path λ, which isn't calculated. Correlations that make electrons heavier are left out."], "caution": "The crystal's structure or ground state is in some doubt; see the notes after the results.", "values": {"plasma_frequency_eV": 4.55, "rms_fermi_velocity_1e5_m_per_s": 6.71, "resistivity_times_mean_free_path_1e-16_ohm_m2": 16.8, "lowest_plasma_frequency_eV": 3.81, "highest_plasma_frequency_eV": 5.57, "resistivity_times_mean_free_path_along_best_axis_1e-16_ohm_m2": 11.3, "resistivity_times_mean_free_path_along_worst_axis_1e-16_ohm_m2": 23.0}, "structure": {"cell": {"a": 4.44, "b": 16.774, "c": 7.53}, "sites": [["Ca", "4c", 0, 0.3692, 0.25], ["Ir", "4c", 0, 0.7261, 0.25], ["In", "4a", 0, 0, 0], ["In", "4c", 0, 0.5663, 0.25], ["In", "8f", 0, 0.1842, 0.0478]], "relaxed_in": "r²SCAN", "starting_structure": "a calculated one from the Alexandria database"}, "ground_state": {"method": "r²SCAN", "program": "dft", "energy_above_hull_meV_per_atom": 24, "magnetic_order": "none"}, "notes_on_the_results": {"notes": ["The plasma frequency is 5.57 eV along a, 4.08 along c and 3.81 along b, with a root mean square of 4.55. On their own k-mesh, these sums have 0.41 states per eV and atom at the Fermi level.", "The resistivity times λ is 11.3 × 10⁻¹⁶ Ω m² along a, 21.4 along c and 23.0 along b, with a harmonic mean of 16.8.", "The remaining notes are on the crystal's structure and ground state.", "The crystal lies 24 meV per atom above another structure of this formula, one from the Materials Project in space group Pmma."]}, "run_times": {"this_property": ["r²SCAN single point with band energies, 7 runs (12 atoms, 162 k-points): from 9 s (bands at 64 k-points) to 45 s (bands at 320 k-points) on 16 vCPUs, summing to 2.6 min.", "BoltzTraP2, band interpolation and Boltzmann transport, 4 runs (12 atoms, 8 bands): from 5 s (64 irreducible k-points) to 10 s (914 irreducible k-points) on 4 vCPUs (Intel Xeon), summing to 29 s.", "Together these used 44 vCPU-minutes."]}}